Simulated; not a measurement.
{"formula": "Au6Zn5Al", "space_group": "C2/m", "property": "orbital make-up of the electronic states", "method": {"name": "r²SCAN, with Löwdin's projections of the states", "program": "our DFT code", "known_error": "In our tests on 61 crystals, our DFT code and VASP agreed within 0.05 eV on a centre and 1 point on a share nine times in ten, but another choice of orbitals often changes a share by 10 to 60% of itself, and typically moves a centre by 0.1 eV, or by 0.3 for an early metal's d and 0.7 for a metal's p."}, "notes": ["Our DFT code projects the states on free atoms' orbitals, made orthogonal by Löwdin's method, and our own script averages over energy, so counts and shares are approximate.", "A shell's centre is the mean energy of the middle 80% of its filled states, over all its element's atoms, and its marks are the means around their 10% and 90% points. Its count includes its share of the bonds, so a formally empty shell has one too.", "In our tests against measurement (in arXiv:1505.05245 and arXiv:2007.11150), r²SCAN put the d states of Zn and Cd 1.6 to 3.2 eV too high.", "Energies are from the Fermi level, and states are counted down to −12 eV, or −17 for Zn 3d and Al 3p. A shell may have gaps between its marks, so its centre is a mean and needn't be a level. Weight in a distant band can pull a mark far out, and the centre too.", "Densities of states are of both spins, and are converged to about 5%, except beside narrow peaks and in dips. Those at the Fermi level are averaged over about 0.1 eV, so beside a steep edge they take in its tail.", "These states are calculated without spin–orbit coupling, which would split Au 5d."], "caution": "Some of these results are doubtful; see the notes after them.", "values": {"filled_shells": {"Au 5d": {"electrons_per_atom": 9.7, "centre_eV": -5.36, "lower_mark_eV": -7.3, "upper_mark_eV": -3.8}, "Zn 3d": {"electrons_per_atom": 10.0, "centre_eV": -8.01, "lower_mark_eV": -8.4, "upper_mark_eV": -6.9}, "Al 3p": {"electrons_per_atom": 2.9, "centre_eV": -4.65, "lower_mark_eV": -8.7, "upper_mark_eV": -0.9}}, "states_at_the_fermi_level_per_eV_per_atom": 0.21, "mean_states_per_eV_per_atom_in_ranges_from_the_fermi_level": {"−1.5 to 0 eV": 0.25, "−0.3 to 0 eV": 0.23, "0 to 0.3 eV": 0.22, "0 to 1.5 eV": 0.22}, "shares_at_the_fermi_level_percent": {"Au 5d": 12, "Al 3p": 11, "Zn 3d": 1, "the rest": 76}, "states_at_the_fermi_level_per_eV_per_atom_of_its_element": {"Au 5d": 0.053, "Zn 3d": 0.004, "Al 3p": 0.28}}, "structure": {"cell": {"a": 14.111, "b": 6.236, "c": 4.496, "beta": 108.02}, "sites": [["Au", "4g", 0, 0.2548, 0], ["Au", "8j", 0.1634, 0.2524, 0.6275], ["Zn", "2c", 0, 0, 0.5], ["Zn", "4i", 0.1676, 0, 0.1318], ["Zn", "4i", 0.3284, 0, 0.8654], ["Al", "2d", 0, 0.5, 0.5]], "relaxed_in": "r²SCAN", "starting_structure": "a calculated one from the Alexandria database"}, "ground_state": {"method": "r²SCAN", "program": "our DFT code", "energy_above_hull_meV_per_atom": 20, "magnetic_order": "none"}, "notes_on_the_results": {"notes": ["Within 1.5 eV of the Fermi level the density of states, per eV and atom and averaged over about 0.1 eV, is highest (0.29) at −1.35 eV. Within 1.5 eV of the Fermi level it is lowest (0.21) at +0.95 eV.", "The rest of the states lies in shells that aren't named, such as most elements' outer s, or in no orbital, as between the atoms. At the Fermi level it is so large that the named shells are a poor description. Most metals' empty p shells aren't projected on, so their neighbours' counts and shares take in part of that weight."]}, "run_times": {"this_property": ["Our DFT code, r²SCAN single point with density of states (12 atoms, 392 k-points, 2,160-point k-mesh for the density of states): 52 s on 16 vCPUs (AMD EPYC)."]}}